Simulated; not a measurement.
{"formula": "BaIrAl6", "space_group": "P4/mmm", "property": "optical response and colour of a metal", "method": {"name": "r²SCAN", "program": "dft", "known_error": "In our tests on 21 metals, its reflectance near 633 nm missed the measured one by 4 percentage points in the median, but by 19 to 28 in copper, TiN and AuAl₂, and in an earlier test by 38 in VN."}, "notes": ["The spectrum is that of independent particles, without local fields or spin–orbit coupling. The free electrons' damping isn't calculated, but taken as 0.1 eV. The transitions between bands are smeared by 0.1 eV, and their lifetimes, which would smooth peaks and dips, are left out.", "A reflectance is a flat surface's at normal incidence, and the colour is that of its mirror reflection in daylight. They and ε are means over polarisations. The film is free-standing and has that mean ε, and the sunlight is AM1.5G. The sphere is far smaller than the wavelength, and a value for a range is a mean over photon energy. The dip is the lowest clear local minimum from 390 to 750 nm, and its place is only rough.", "The lowest plasmon is taken as the first energy at which ε₁ rises through zero with an ε₂ under 2, or under 5 if that zero is sharp. The strongest peak of energy loss can lie far higher. Over 8 eV ε₁ often grazes zero, so the plasmon can be many eV wide, and another zero could have counted. Its energy hasn't been tested against measurement."], "values": {"unscreened_plasma_energy_of_free_electrons_eV": 4.83, "least_unscreened_plasma_energy_over_polarisations_eV": 3.45, "polarisation_of_plasmon_and_onset": "across c", "lowest_plasmon_eV": 12.92, "interband_onset_eV": null, "reflectance_percent": {"450 nm": 47, "550 nm": 47, "633 nm": 47, "650 nm": 49}, "permittivity_at_633_nm": {"ε1": -0.65, "ε2": 12}, "dip_in_reflectance": {"wavelength_nm": 440, "reflectance_percent": 46}, "interband_ε2": {"0.5 eV": 67, "0.75 eV": 48, "1 eV": 34, "1.25 eV": 23, "1.5 eV": 17, "2 eV": 13, "3 eV": 15, "5 eV": 6.3}, "plasmonic_quality_−ε1/ε2_at_633_nm": 0.05, "colour_CIELAB": {"L*": 75, "a*": -1, "b*": 0, "C*": 1}, "sunlight_absorbed_by_an_opaque_piece_percent": 39, "daylight_through_a_10_nm_film_percent": 31, "width_of_hyperbolic_range_eV": 0.0, "absorption_of_a_small_sphere_in_water_um2_per_um3": {"400 to 700 nm": 18, "700 to 1350 nm": 6.1}, "mean_interband_ε2_from_800_to_2500_nm": 36}, "structure": {"cell": {"a": 4.366, "c": 8.619}, "sites": [["Ba", "1a", 0, 0, 0], ["Ir", "1b", 0, 0, 0.5], ["Al", "2h", 0.5, 0.5, 0.1545], ["Al", "4i", 0, 0.5, 0.3438]], "relaxed_in": "r²SCAN", "starting_structure": "a calculated one from the Alexandria database"}, "ground_state": {"method": "r²SCAN", "program": "dft", "energy_above_hull_meV_per_atom": 78, "magnetic_order": "none"}, "notes_on_the_results": {"notes": ["The free electrons' plasma energy is 4.83 eV (5.4 across c and 3.4 along c). The plasmon is given for light polarised across c, where the crystal conducts best. That polarisation's ε₁ first rises through zero at 1.96 eV, but with an ε₂ of 14 that is too damped to count as a plasmon. The lowest zero that is sharp, or has little loss, is the plasmon at 12.92 eV.", "Up to 8 eV, the mean ε₂ of the transitions between bands has a local peak of 15 at 3.0 eV. For light polarised across c, the ε₂ of the transitions between bands is already over 1 at 0.3 eV, the lowest energy that is looked at, so no onset is given. A clear window, in which it stays under 1 just above the plasmon, is looked for only where the plasmon lies under 5 eV.", "At 633 nm, depending on the polarisation, it reflects 48% across c and 45% along c, a contrast of 3 points.", "Between 0.5 and 5 eV, a small sphere of it in water absorbs with its most prominent peak at 1.89 eV, where its cross-section for each volume is 19 μm² per μm³ and ε is −4.0 + 7.8i for the polarisation that absorbs most. By 5 eV that cross-section has risen further, to 85. The sphere's plasmon needs ε₁ near −3.5 and a small ε₂.", "From 2.08 eV to 3.39 eV, ε₁ is negative for one polarisation and positive for another, and that is the widest of several such stretches. But to count as hyperbolic it has to be larger in size than ε₂ in both, and no such range is 0.05 eV wide. Within that stretch it comes nearest at 2.52 eV, where ε is −2.9 + 14i across c and 3.9 + 13i along c."]}, "run_times": {"this_property": ["r²SCAN single point with independent-particle optics (8 atoms, 384 k-points, 192-point k-mesh for the optics, 82 bands, k·p interpolation between the k-points): 34 s on 4 vCPUs (AMD EPYC)."]}}